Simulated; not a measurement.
{"formula": "LaY11", "space_group": "P6/mmm", "property": "plasma frequency and Fermi velocity", "method": {"name": "r²SCAN", "program": "The DFT code and BoltzTraP2 26.3.1", "known_error": "In our tests on 28 metals, its plasma frequencies missed the measured ones by 13% in the median and were mostly too high, most of all in the magnets Fe and FeSn, at 1.7 and 2.6 times the measured."}, "notes": ["BoltzTraP2 interpolated the bands from 649 irreducible k-points. The sums over the Fermi surface are at 300 K, without spin–orbit coupling, averaged over magnetic domains. The plasma frequency is Drude's, unscreened. All electrons are taken to have one mean free path λ, which isn't calculated. Correlations that make electrons heavier are left out.", "These are the figures of the magnetic order that is given, and can change much with that order.", "The remaining notes are on the crystal's structure and ground state.", "r²SCAN can give a metal moments that are too large, or that the real one lacks, and can choose the wrong order."], "caution": "The crystal's structure or ground state is in some doubt; see the notes after the results.", "values": {"plasma_frequency_eV": 2.02, "rms_fermi_velocity_1e5_m_per_s": 2.21, "resistivity_times_mean_free_path_1e-16_ohm_m2": 27.9, "lowest_plasma_frequency_eV": 1.53, "highest_plasma_frequency_eV": 2.75, "resistivity_times_mean_free_path_along_best_axis_1e-16_ohm_m2": 16.0, "resistivity_times_mean_free_path_along_worst_axis_1e-16_ohm_m2": 44.5}, "structure": {"cell": {"a": 11.494, "c": 3.568}, "sites": [["La", "1a", 0, 0, 0], ["Y", "2c", "1/3", "2/3", 0], ["Y", "3f", 0.5, 0, 0], ["Y", "6m", 0.1781, 0.3562, 0.5]], "relaxed_in": "r²SCAN", "starting_structure": "a calculated one from the Alexandria database"}, "ground_state": {"method": "r²SCAN", "program": "dft", "energy_above_hull_meV_per_atom": 58, "magnetic_order": "antiferromagnetic"}, "notes_on_the_results": {"notes": ["The plasma frequency is 1.53 eV in the ab plane and 2.75 along c, with a root mean square of 2.02. On their own k-mesh, these sums have 1.09 states per eV and atom at the Fermi level.", "The resistivity times λ is 44.5 × 10⁻¹⁶ Ω m² in the ab plane and 16.0 along c, with a harmonic mean of 27.9.", "The remaining notes are on the crystal's structure and ground state.", "In its magnetic order, a distortion shifts atoms by up to 0.02 Å, which is averaged out in the structure that is given."]}, "run_times": {"this_property": ["r²SCAN single point with band energies, 7 runs (12 atoms, 210 k-points, spin-polarised): from 55 s (bands at 42 k-points) to 2.7 min (bands at 649 k-points) on 16 vCPUs, summing to 14 min.", "BoltzTraP2, band interpolation and Boltzmann transport, 4 runs (12 atoms, 30 bands): from 4 s (42 irreducible k-points) to 7 s (649 irreducible k-points) on 4 vCPUs (AMD EPYC), summing to 19 s.", "Together these used 3.8 vCPU-hours."]}}